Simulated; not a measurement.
{"formula": "CePa2O7", "space_group": "R-3m", "property": "orbital make-up of the electronic states", "method": {"name": "r²SCAN, with Löwdin's projections of the states", "program": "our DFT code", "known_error": "In our tests on 61 crystals, our DFT code and VASP agreed within 0.05 eV on a centre and 1 point on a share nine times in ten, but another choice of orbitals often changes a share by 10 to 60% of itself, and typically moves a centre by 0.1 eV, or by 0.3 for an early metal's d and 0.7 for a metal's p."}, "notes": ["Our DFT code projects the states on free atoms' orbitals, made orthogonal by Löwdin's method, and our own script averages over energy, so counts and shares are approximate.", "A shell's centre is the mean energy of the middle 80% of its filled states, over all its element's atoms, and its marks are the means around their 10% and 90% points. Its count includes its share of the bonds, so a formally empty shell has one too.", "What a shell has below the lowest energy that is counted, as in the 2s bands of N, O and F, is left out, so its count can be short.", "Energies are from the valence-band top, and states are counted down to −12 eV. A shell may have gaps between its marks, so its centre is a mean and needn't be a level. Weight in a distant band can pull a mark far out, and the centre too.", "In reality the 5f states of Pa are much changed by spin–orbit coupling and by correlation, which are left out, so their figures are only a rough guide.", "The shares of the highest filled and the lowest empty state are means over any states that are degenerate with them. Those within 0.3 eV can differ, since a flatter band nearby can outweigh that state.", "The rest of the states lies in shells that aren't named, such as most elements' outer s, or in no orbital, as between the atoms. Most metals' empty p shells aren't projected on, so their neighbours' counts and shares take in part of that weight.", "The d shells of Ce and Pa are wide enough to take in part of the neighbours' states, so their weight in the filled states can be too high.", "These states are calculated without spin–orbit coupling, which would split Ce 4f.", "The remaining notes are on the crystal's structure and ground state.", "Few compounds of Pa have been made, so a missing competing phase is likelier than usual.", "Where empty 5f levels set the gap, that in r²SCAN can be far narrower than a hybrid functional's, and we haven't tested it against measurement.", "With spin–orbit coupling a gap in r²SCAN is usually too narrow, so it needn't be nearer the real one than the gap without."], "values": {"filled_shells": {"Ce 5d": {"electrons_per_atom": 1.3, "centre_eV": -3.22, "lower_mark_eV": -4.2, "upper_mark_eV": -1.7}, "Ce 4f": {"electrons_per_atom": 0.9, "centre_eV": -1.65, "lower_mark_eV": -3.0, "upper_mark_eV": -0.7}, "Pa 6d": {"electrons_per_atom": 1.5, "centre_eV": -3.15, "lower_mark_eV": -4.3, "upper_mark_eV": -1.3}, "Pa 5f": {"electrons_per_atom": 1.4, "centre_eV": -1.65, "lower_mark_eV": -3.2, "upper_mark_eV": -0.6}, "O 2p": {"electrons_per_atom": 4.6, "centre_eV": -2.07, "lower_mark_eV": -3.9, "upper_mark_eV": -0.6}}, "shares_within_0.3_eV_of_the_valence_band_top_percent": {"O 2p": 90, "Pa 5f": 6, "Pa 6d": 1, "Ce 4f": 1, "the rest": 2}, "shares_within_0.3_eV_of_the_conduction_band_bottom_percent": {"Ce 4f": 96, "O 2p": 2, "Pa 5f": 1}, "shares_of_the_highest_filled_state_percent": {"O 2p": 92, "Pa 5f": 3, "Ce 4f": 2, "the rest": 3}, "shares_of_the_lowest_empty_state_percent": {"Ce 4f": 98, "Pa 5f": 1, "Pa 6d": 1}}, "structure": {"cell": {"a": 3.866, "c": 31.362}, "sites": [["Ce", "3a", 0, 0, 0], ["Pa", "6c", 0, 0, 0.4334], ["O", "3b", 0, 0, 0.5], ["O", "6c", 0, 0, 0.0737], ["O", "6c", 0, 0, 0.2212], ["O", "6c", 0, 0, 0.3588]], "relaxed_in": "r²SCAN", "starting_structure": "a calculated one from the Alexandria database"}, "ground_state": {"method": "r²SCAN", "program": "our DFT code", "energy_above_hull_meV_per_atom": 0, "magnetic_order": "none"}, "run_times": {"this_property": ["Our DFT code, r²SCAN single point with density of states (10 atoms, 8×8×8 k-mesh, 17×17×17 k-mesh for the density of states): 44 s on 16 vCPUs (Intel Xeon)."]}}